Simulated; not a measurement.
{"formula": "AgCd2GaSe2S2", "space_group": "Pm", "property": "Bader charges", "method": {"name": "r²SCAN+rVV10, with Bader's analysis of the density", "program": "our DFT code", "known_error": "In our tests on over 100 crystals, our DFT code's and VASP's mean charges of an element differed by 0.01 e in the median, and by about 0.3 e at most, in perchlorates, where our DFT code's match a calculation with all the electrons."}, "notes": ["Sites are numbered by element in the order of the structure's list, and are given only where an element's atoms differ by 0.05 e or more.", "A Bader charge is not an oxidation state: in a salt it's usually smaller, and in an alloy it also counts how the atoms share the space.", "Our own script averages the atoms' charges, and gives any maximum of the density on a bond between two like atoms of a non-metal or metalloid to those atoms.", "Electrons between the atoms, as in an electride, count as an atom's unless the density has a maximum there.", "The remaining notes are on the crystal's structure and ground state.", "r²SCAN+rVV10 puts Cu's and Ag's filled d levels too high, so such a compound's gap is typically 0.6 to 1.1 eV too narrow, and can close."], "structure": {"cell": {"a": 6.802, "b": 4.057, "c": 7.253, "beta": 91.28}, "sites": [["Ag", "1a", 0, 0, 0], ["Cd", "1b", 0.0036, 0.5, 0.478], ["Cd", "1b", 0.5336, 0.5, 0.1313], ["Ga", "1a", 0.5109, 0, 0.6379], ["Se", "1a", 0.377, 0, 0.9408], ["Se", "1a", 0.8592, 0, 0.6602], ["S", "1b", 0.3934, 0.5, 0.4826], ["S", "1b", 0.8923, 0.5, 0.1574]], "relaxed_in": "r²SCAN+rVV10", "starting_structure": "a calculated one from the Materials Project"}, "values": {"mean_charges_e": {"Ag": 0.37, "Cd": 0.87, "Ga": 1.17, "Se": -0.74, "S": -0.89}, "charges_of_unlike_sites_e": {"S1": -0.93, "S2": -0.85}, "mean_basin_volumes_Å3": {"Ag": 22.2, "Cd": 21.4, "Ga": 14.9, "Se": 31.4, "S": 28.7}}, "ground_state": {"method": "r²SCAN+rVV10", "program": "our DFT code", "energy_above_hull_meV_per_atom": 114, "magnetic_order": "none"}, "notes_on_the_results": {"notes": ["The remaining notes are on the crystal's structure and ground state.", "Another structure of this formula, one from the Materials Project in space group Cm, lies 30 meV per atom below the crystal."]}, "run_times": {"this_property": ["Our DFT code, r²SCAN+rVV10 single point with Bader charges (8 atoms, 450 k-points): 20 s on 16 vCPUs (AMD EPYC)."]}}